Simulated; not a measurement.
{"formula": "YGa2", "space_group": "P6/mmm", "property": "relaxed structure and ground state", "method": {"name": "LDA", "program": "dft", "in_general": "The crystal is relaxed with density functional theory in a plane-wave PAW code, using LDA, the local density approximation, with spin. DFT starts from a learned potential's guess (PET-MAD or PET-OMat) where that lies near the starting structure, and from the starting structure too where the guess goes far. A few collinear magnetic orders are tried wherever a moment survives, and the relaxation keeps the starting symmetry unless such an order lowers it. All this is at 0 K, for perfectly ordered crystals, without zero-point energy, spin–orbit coupling, a Hubbard U or long-range dispersion forces.", "caveats": ["Its PAW files were made for PBE, and in tests two programs' LDA formation energies typically differed by 0.01 eV per atom, and by 0.02 in oxides."]}, "values": {"volume_Å3_per_atom": 19.52, "density_g_per_cm3": 6.47, "formation_energy_eV_per_atom": -0.749, "band_gap_eV": 0.0, "magnetic_order": "none"}, "structure": {"cell": {"a": 4.12, "c": 3.985}, "sites": [["Y", "1a", 0, 0, 0], ["Ga", "2d", "1/3", "2/3", 0.5]], "relaxed_in": "LDA", "starting_structure": "a measured one from the Crystallography Open Database", "before_relaxation": {"space_group": "P6/mmm", "cell": {"a": 4.217, "c": 4.111}, "sites": [["Y", "1a", 0, 0, 0], ["Ga", "2d", "1/3", "2/3", 0.5]]}}, "measured": ["Measured at an unlisted temperature: a = 4.217 Å and c = 4.111 Å (Yatsenko et al., Journal of the Less-Common Metals 64, 185, 1979; COD 1523117). The relaxed volume is 7.5% smaller."], "notes_on_the_results": {"notes": ["Relaxed YGa₂: space group P6/mmm, 3 atoms in the primitive cell, 19.52 Å³ per atom, 6.47 g/cm³", "Neighbours: Y has 12 Ga at 3.10 Å. Ga has 3 Ga at 2.38 Å and 6 Y at 3.10 Å. The shortest Y–Y distance is 3.98 Å.", "Formation energy: −0.749 eV per atom, from hcp Y (space group P6_3/mmc) and α-Ga (space group Cmce).", "Magnetism: no moments. No lower state came from starting with parallel spins.", "Band gap (LDA): none, so it is a metal. The density of states at the Fermi level, averaged over about 0.1 eV, is 0.39 per eV per atom."]}, "run_times": {"this_calculation": ["LDA single point, 4 runs (3 atoms): from 4 s (9×9×9 k-mesh, light settings) to 5 s (9×9×9 k-mesh, spin-polarised, light settings) on 4 vCPUs, summing to 18 s.", "LDA relaxation, 2 runs (3 atoms, 6 steps): 7 s (9×9×9 k-mesh) and 14 s (4,352 k-points) on 4 vCPUs (AMD EPYC).", "LDA single point with band energies (3 atoms, 10×10×10 k-mesh, bands at 288 k-points): 4 s on 4 vCPUs (Intel Xeon).", "Together these used 2.9 vCPU-minutes."]}}